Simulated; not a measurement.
{"material": "amorphous Zr₇₁W₂₉ oxide", "family": "optical oxide films and glasses", "design": {"base": "Zr", "second": "W", "second_percent": 29, "third": null, "third_percent": 0, "fourth": null, "fourth_percent": 0}, "nominal_atomic_percent": {"O": 69.6, "W": 8.81, "Zr": 21.58}, "method": "One cell of this glass, which learned potentials quenched from the melt and DFT then relaxed. One cell's values scatter about the glass's. Springs kept the hot anions from pairing. So fast a quench leaves more disorder than a real glass has, and the composition may really crystallise or unmix. VASP then calculated the cells in r²SCAN+rVV10 at one k-point, without spin. A cell counts as relaxed if no force is over 0.15 eV/Å. A learned potential proposes how the ions follow a strain or a field, and directions in which it slides are pinned. That can leave one cell's modulus a fifth too high. The moduli are Voigt's averages, an upper bound. Neighbours are counted within 1.32 times the cation's usual distance to its three nearest anions, and their means are over the cations. The mean bond length averages each kind of bond's median. The formation energy is from the elements' crystals and molecules, whose runs had their own cutoff and k-meshes, with no correction. The electrons' responses are plain r²SCAN's. The spectrum is of independent electrons on a finer mesh, with the empty bands raised by HSE06's shift. Tauc's line is fitted where α is 30,000 to 200,000 per cm, and no gap is given where it ends well below the cells' lowest transitions. The index is at 633 nm, from ε∞ in a finite field, with that spectrum's dispersion.", "check_against_measurements": {"summary": "Against measurements on dense films and bulk glasses of oxides and oxynitrides, this method's mean error, and its root-mean-square error in a change, were: density 1% low and 5% (45 cases); Young's modulus 18% low and 21% (29 cases); index 1% high and 3% (34 cases); dielectric constant κ 3% low and 37% (76 cases); Tauc gap 13% low and 23% (31 cases, and 1 with no value). Over amorphous materials of all sorts, they were 1% high and 2% for 50 bond lengths, and 1% high and 13% for 53 coordination numbers. No formation energy or thermal conductivity was compared.", "properties": {"density": {"bar": "met", "least_change_taken_as_resolved": "12%"}, "Young's modulus": {"bar": "missed, with an error in a change of 21% (23% among films), against a bar of 11% and 64% for predicting no change", "least_change_taken_as_resolved": "26%"}, "refractive index": {"bar": "missed, with an error in a change of 4.1% among films, against a bar of 3.5% and 19% for predicting no change", "least_change_taken_as_resolved": "7%"}, "dielectric constant κ": {"bar": "missed, with an error in a change of 37% (45% among films), against a bar of 15% and 90% for predicting no change", "least_change_taken_as_resolved": "57%"}, "Tauc gap": {"bar": "missed, with an error in a change of 23%, against a bar of 9% and 39% for predicting no change", "least_change_taken_as_resolved": "26%"}, "mean bond length": {"bar": "missed, with an error in a change of 2.7% among films, against a bar of 2% and 22% for predicting no change", "least_change_taken_as_resolved": "4%"}, "mean coordination number": {"bar": "missed, with an error in a change of 13% (15% among films), against a bar of 10% and 69% for predicting no change", "least_change_taken_as_resolved": "17%"}}}, "known_limit": "In the comparison with measurements, five of nine films with much La or Zr had a calculated κ of 1.6 to 1.8 times the measured one, though two of LaLuO₃ had a third too little. So a rise in κ that comes from adding either may not be real.", "atoms_in_the_cell": {"O": 71, "W": 9, "Zr": 22}, "density_g_per_cm3": 5.656, "youngs_modulus_gpa": 83.397, "mean_coordination": 5.968, "mean_bond_length_angstrom": 2.059, "formation_energy_ev_per_atom": -3.152, "static_dielectric_constant": 19.294, "refractive_index": 2.108, "tauc_gap_ev": 4.221, "bulk_modulus_gpa": 74.06, "shear_modulus_gpa": 31.775, "electronic_dielectric_constant": 4.25, "hse06_gap_between_levels_at_gamma_ev": 4.085, "failures": [], "structure_from_the_learned_potential": {"cubic_cell_side_angstrom": 11.245, "positions_angstrom": {"O": [[3.774, 1.911, 5.405], [8.467, 8.103, 9.588], [0.891, 6.607, 5.34], [10.177, 5.255, 8.757], [2.203, 2.884, 2.135], [5.979, 2.774, 4.647], [3.834, 8.752, 10.012], [5.906, 7.377, 8.042], [7.264, 4.054, 0.568], [6.983, 4.451, 6.297], [10.132, 9.522, 0.677], [1.322, 5.121, 10.493], [11.152, 7.243, 2.505], [3.2, 2.349, 7.819], [8.341, 6.76, 7.244], [2.433, 7.334, 0.649], [3.576, 8.036, 7.273], [8.916, 2.689, 10.542], [7.465, 5.162, 9.087], [1.455, 7.337, 8.355], [0.666, 0.558, 1.433], [3.827, 4.941, 6.623], [9.743, 2.339, 1.661], [0.169, 9.836, 8.428], [7.25, 0.651, 6.019], [3.079, 0.329, 3.262], [4.901, 0.213, 7.847], [2.638, 0.096, 9.011], [10.479, 0.363, 10.508], [9.767, 8.98, 6.467], [0.733, 1.749, 3.87], [5.608, 2.917, 8.237], [10.416, 2.924, 7.302], [4.066, 5.174, 1.685], [5.689, 9.298, 0.884], [6.042, 6.851, 10.701], [8.672, 2.24, 4.359], [2.795, 2.035, 10.9], [9.851, 0.476, 5.793], [9.608, 0.002, 3.19], [6.974, 9.379, 6.967], [1.264, 9.766, 10.666], [3.834, 7.0, 4.866], [4.703, 7.557, 2.463], [9.52, 4.451, 5.401], [4.633, 0.274, 11.14], [4.871, 2.096, 2.25], [8.926, 11.107, 8.63], [8.153, 2.743, 8.145], [9.009, 7.104, 4.628], [2.988, 4.704, 3.947], [0.697, 10.358, 4.482], [6.518, 9.814, 9.59], [5.971, 5.346, 3.734], [10.03, 5.034, 0.344], [1.67, 9.541, 2.207], [4.547, 10.488, 5.369], [6.548, 1.116, 9.749], [0.221, 4.465, 3.146], [8.131, 9.679, 4.682], [5.057, 3.197, 10.629], [7.749, 0.023, 0.662], [1.384, 5.018, 7.833], [1.113, 3.532, 5.548], [0.557, 2.11, 9.305], [2.081, 9.95, 6.782], [6.811, 0.359, 3.361], [11.055, 7.522, 10.307], [6.531, 7.648, 5.23], [8.728, 4.719, 2.784], [1.028, 1.094, 6.628]], "W": [[8.989, 3.924, 1.133], [7.085, 6.967, 9.238], [0.457, 6.031, 9.331], [1.604, 3.525, 3.689], [6.212, 10.668, 11.114], [8.238, 8.066, 5.957], [4.412, 6.051, 3.345], [8.224, 0.181, 4.473], [1.408, 11.107, 3.017]], "Zr": [[6.984, 3.214, 9.873], [10.72, 6.212, 4.068], [0.074, 10.402, 6.468], [1.323, 3.008, 7.63], [4.99, 1.088, 3.957], [0.691, 8.2, 0.946], [4.334, 7.732, 0.339], [6.98, 11.203, 7.908], [7.586, 4.011, 4.416], [10.507, 2.33, 5.315], [5.104, 8.673, 6.142], [10.075, 9.538, 9.88], [9.699, 0.304, 1.24], [3.92, 3.212, 1.025], [2.493, 6.437, 6.584], [4.992, 3.416, 6.461], [8.788, 4.527, 7.349], [2.308, 9.216, 8.815], [9.764, 1.738, 9.025], [3.176, 0.401, 6.713], [4.353, 1.58, 9.443], [1.364, 0.628, 10.567]]}}, "structure_relaxed_by_dft": {"cubic_cell_side_angstrom": 11.209, "positions_angstrom": {"O": [[3.724, 1.922, 5.339], [8.428, 8.082, 9.535], [0.856, 6.565, 5.306], [10.14, 5.23, 8.754], [2.194, 2.842, 2.114], [5.952, 2.783, 4.614], [3.812, 8.574, 10.017], [5.861, 7.338, 7.977], [7.27, 4.093, 0.56], [6.969, 4.429, 6.265], [10.085, 9.498, 0.667], [1.389, 5.104, 10.466], [11.04, 7.182, 2.49], [3.216, 2.347, 7.769], [8.298, 6.721, 7.235], [2.383, 7.293, 0.742], [3.543, 8.014, 7.262], [8.914, 2.684, 10.532], [7.442, 5.11, 9.036], [1.415, 7.319, 8.327], [0.655, 0.57, 1.437], [3.792, 4.93, 6.618], [9.706, 2.345, 1.689], [0.184, 9.817, 8.458], [7.201, 0.643, 5.974], [3.079, 0.319, 3.221], [4.888, 0.214, 7.809], [2.644, 0.092, 8.98], [10.45, 0.358, 10.476], [9.733, 8.945, 6.483], [0.747, 1.735, 3.88], [5.606, 2.909, 8.212], [10.391, 2.938, 7.273], [4.107, 5.307, 1.592], [5.694, 9.172, 0.831], [6.042, 6.777, 10.639], [8.646, 2.239, 4.336], [2.798, 2.057, 10.854], [9.803, 0.486, 5.781], [9.615, 0.004, 3.177], [6.966, 9.359, 6.933], [1.339, 9.75, 10.694], [3.811, 6.985, 4.874], [4.68, 7.625, 2.512], [9.509, 4.446, 5.362], [4.59, 0.222, 11.088], [4.848, 2.168, 2.21], [8.909, 11.068, 8.58], [8.135, 2.708, 8.123], [8.949, 7.079, 4.623], [3.065, 4.675, 3.886], [0.711, 10.346, 4.526], [6.47, 9.765, 9.501], [5.985, 5.373, 3.705], [10.067, 5.032, 0.319], [1.605, 9.502, 2.249], [4.51, 10.463, 5.351], [6.523, 1.098, 9.732], [0.272, 4.427, 3.12], [8.117, 9.648, 4.658], [5.047, 3.201, 10.599], [7.719, 11.192, 0.635], [1.354, 5.008, 7.82], [1.143, 3.537, 5.531], [0.571, 2.111, 9.283], [2.065, 9.91, 6.785], [6.804, 0.379, 3.308], [11.021, 7.514, 10.288], [6.496, 7.628, 5.206], [8.758, 4.741, 2.776], [1.021, 1.104, 6.625]], "W": [[9.0, 3.936, 1.115], [7.058, 6.928, 9.165], [0.458, 6.007, 9.335], [1.652, 3.495, 3.691], [6.172, 10.576, 11.061], [8.19, 8.057, 5.948], [4.412, 6.081, 3.346], [8.206, 0.196, 4.451], [1.385, 11.087, 3.032]], "Zr": [[6.968, 3.196, 9.855], [10.626, 6.134, 4.049], [0.059, 10.366, 6.492], [1.334, 3.002, 7.618], [4.97, 1.112, 3.893], [0.654, 8.174, 0.978], [4.314, 7.558, 0.403], [6.954, 11.188, 7.884], [7.557, 4.02, 4.382], [10.476, 2.333, 5.296], [5.059, 8.647, 6.128], [9.991, 9.49, 9.841], [9.647, 0.315, 1.226], [3.873, 3.285, 0.993], [2.44, 6.425, 6.573], [4.955, 3.407, 6.438], [8.766, 4.519, 7.327], [2.32, 9.176, 8.839], [9.752, 1.732, 8.997], [3.157, 0.39, 6.676], [4.341, 1.576, 9.417], [1.372, 0.617, 10.562]]}}, "run_times": ["melt and quench on the learned potential PET-MAD-S 1.6 (with VASP's single points, to correct its pressure), 6 runs (102 atoms): 6,960 to 7,863 s each on 4 vCPUs (AMD EPYC).", "r²SCAN+rVV10 relaxation in VASP, 6 runs (102 atoms): 382 to 1,984 s each on 16 vCPUs (AMD EPYC, Intel Xeon).", "r²SCAN response to a field in VASP, 4 runs (102 atoms): 2,537 to 3,721 s each on 16 vCPUs (AMD EPYC).", "r²SCAN+rVV10 force constants in VASP, 4 runs (102 atoms): 648 to 1,312 s each on 16 vCPUs (AMD EPYC).", "r²SCAN+rVV10 elastic constants in VASP, 6 runs (102 atoms): 834 to 1,888 s each on 16 vCPUs (AMD EPYC, Intel Xeon).", "HSE06 levels in VASP, 4 runs (102 atoms): 299 to 395 s each on 16 vCPUs (AMD EPYC, Intel Xeon).", "r²SCAN optical spectrum in VASP, 4 runs (102 atoms): 798 to 1,631 s each on 16 vCPUs (AMD EPYC, Intel Xeon)."]}